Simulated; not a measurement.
{"property": "capture of carriers at a defect's level", "host": "β-Ga₂O₃", "formula": "Ga2O3", "space_group": "C2/m", "defect": "Cl on a site of O next to Fe on a site of Ga", "symbol": "Cl_O–Fe_Ga", "level": "(+1/0)", "lies_on": "site 1 of O's 3 kinds (3 Ga at a mean 1.91 Å in the crystal) and site 2 of Ga's 2 kinds (6 O at a mean 2.00 Å in the crystal)", "series": ["Capture at the levels of Cl_O–Fe_Ga in β-Ga₂O₃", "Capture at the (+1/0) level of Cl_O in β-Ga₂O₃, alone and with a neighbouring defect", "Capture at the (+1/0) level of Fe_Ga in β-Ga₂O₃, alone and with a neighbouring defect"], "method": "Every value is calculated by DFT, and not measured, in our plane-wave PAW DFT code. Each is under its method's name: the screened hybrid HSE06; DD-r²SCAN, which is r²SCAN with a share of 1/ε∞ = 0.265 of unscreened exact exchange; the middle-range hybrid HISS; or plain r²SCAN, whose gap is too narrow. The cell has 170 sites, on r²SCAN's lattice, with one mean-value k-point and smooth cutoffs centred on 510 eV (HSE06 and HISS) and 540 eV (DD-r²SCAN and r²SCAN). Each charge's start came from a search of many sites, shapes and spins in r²SCAN and HSE06, on an earlier build. HSE06 relaxed those starts. To find two states that a downhill path joins, one charge's structure is then given the other charge and relaxed. Each method relaxed both states at those spins, and followed each along the line through the minima, with closed shells kept unpolarised. Lower electronic states were searched for at both minima's structures, and not at the other points. The points take a looser SCF tolerance than the default, which moved a test's energy by under 0.2 meV. Where the carrier leaves its orbital on the defect, the difference of the two curves is extended as a straight line. Levels have Kumagai and Oba's correction (Phys. Rev. B 89, 195205), and count from that method's own band edges. The ions beyond the cell are added, as a second vibration that a point charge displaces, to the relaxation energies, Huang–Rhys factors, light, barriers and cross-sections. Cross-sections follow Alkauskas, Yan and Van de Walle (Phys. Rev. B 90, 075202), on each method's anharmonic curves. All take HSE06's electron–phonon coupling with the bands within 26 meV of the edge, uncorrected for the cell's charge, and a point charge's Sommerfeld factor at HSE06's harmonic mean mass. That analysis is by our own code. There is no spin–orbit coupling, dispersion term, vibrational entropy or narrowing of the gap by vibrations.", "lab_check": {"result": "This kind missed most of the marks that were set before it was compared with measurements. Only its levels passed. The figures are HSE06's, mostly for Si, Ge and GaN, and no gate oxide or silicon nitride was checked.", "levels": "Passed in HSE06 and DD-r²SCAN, and missed in the other two. 55 of 57 were found, and missed by 0.13 eV on average (10% of the gap), and by up to 0.67. DD-r²SCAN's missed by 0.13, HISS's by 0.18 and r²SCAN's by 0.28. Differences within a host missed by 0.14 eV, which is 90% of their mean size, though those over 0.2 eV had the right sign in 93% of pairs. The only three in oxides (Ga₂O₃ and ZnO) were all about 0.4 eV too shallow (34 to 71% of their depth). HSE06's gaps of GaN and AlN are 8% too narrow, and the other hybrids' 5 to 16% too wide. Oxides' gaps may be further off.", "relaxation_energies": "Missed. 20 were too large by 0.17 eV on average (53% of the measured mean), as an offset and not a factor, and the other hybrids' were larger still. In GaN about 0.07 eV of that comes from how the measured ones are defined. Changes within a host were good to 28%, and those over 0.1 eV had the right sign in 96% of pairs. Ten phonon energies were 37% too low, largely as they leave out the ions beyond the cell.", "light": "Missed. All 16 energies were too low, by 0.45 eV on average (17%; DD-r²SCAN's missed by 12% and HISS's by 11%) and by up to 1.3 in ZnO, though changes over 0.2 eV within a host all had the right sign. Ten widths in GaN were within 11% on average, but their order was unreliable.", "cross_sections": "Missed badly. 30 of 44 got a value. The 16 that release under three times their relaxation energy were off by a median factor of 10, and by up to 10⁵. The other 14 were off by a median factor of about 6,000, and by up to 10¹⁰ or more, nearly all too low, as were all 7 at attractive centres.", "barriers": "Missed. The cross-sections' own had a value for only 11, which missed by 0.02 eV on average, or as much as their size. Of the 16 classical barriers on the curves, 8 were under 0.1 eV, and the rest were 0.12 to 2.3 eV. So a high barrier or a small cross-section here doesn't show that the real capture is slow."}, "known_error": "A random sample, of 69 levels of 25 defects, was repeated in HSE06 in a cell about twice as large, at one k-point. In gaps over 2 eV the levels moved by 0.3% of the gap on average, the relaxation energies by 1.5% of their mean and the barriers by 5% of theirs. In narrower gaps those were 1.3%, 7% and 27%, the last mostly in a few cases. Cross-sections typically moved under twofold, but at worst by over 10⁵ (in Ge). By the later, fuller set of those repeats, about one in nine distances between the minima, and one in seven Huang–Rhys factors, moved by 10% or more. Searching 26 crossings in all coordinates changed their barriers by about 20% of their mean, and lowered 5 by over 0.1 eV. In a small cell, VASP's HSE06 repeated 172 sums of the two relaxation energies to 0.3% of their mean in the wider gaps, and to 0.5% in the narrower. In one more it ended in another electronic state, and was 55% higher. A barrier that rests on an extended curve is rough. Searching 61 defects again, with three times the random moves, found a lower state at 7 of their 183 stable charges (4%).", "definitions": "Q is the mass-weighted distance along the straight line from the higher charge's minimum (x = 0) to the lower's (x = 1). A charge's relaxation energy is its energy at the other's structure above its own minimum. Its phonon energy is from the cell's curvature along Q about that minimum, and its Huang–Rhys factor counts the phonons in its relaxation. A barrier on the curves is the least classical energy at which the two states meet, with the carrier at its band's edge. Tunnelling or a crossing off the line can make a real activation energy far lower, and a repulsive centre's field adds to it. Marcus's is (released − λ)²/4λ, for the mean relaxation energy λ, where the two are within twofold. A capture is inverted if it releases more than the final charge's relaxation energy. Light's energies are vertical ones, between the level and that band's edge. They're given where they lie in the gap and both charges keep the carrier on the defect, and don't show that it glows. A width is at half height, for a Gaussian. It takes one vibration along the line for all those in the cell, and so is narrower than they would give wherever soft and stiff ones both take part. A cross-section is for direct capture by many phonons alone, into one final structure, and is the coefficient over √(3kT/m), with the density-of-states mass. It leaves out capture through excited or hydrogen-like states, other vibrations, Auger capture and light, so a real one can be far larger. The carrier is taken to be in its band, though many oxides trap holes by themselves. A host's atom between the sites, with an empty site beside it, has sometimes just swung aside by about 1 Å, with its bonds whole. A small v is a vacancy.", "notes_with_values_in_HSE06_unless_they_name_another_method": ["In this host HSE06 traps a hole with no defect, about 0.24 eV from its band's edge. So a defect binds one only by as much as its level is deeper than that."], "band_gap_eV": {"HSE06": 4.21, "DD-r²SCAN": 5.54, "HISS": 5.39, "r²SCAN": 3.02}, "level_above_valence_band_eV": {"HSE06": 3.01, "DD-r²SCAN": 3.79, "HISS": 3.31, "r²SCAN": 2.45}, "distance_between_the_minima_u½Å": {"HSE06": 1.52, "DD-r²SCAN": 1.55, "HISS": 1.57, "r²SCAN": 1.47}, "longest_move_of_an_atom_Å": {"HSE06": 0.13, "DD-r²SCAN": 0.13, "HISS": 0.13, "r²SCAN": 0.12}, "part_of_each_relaxation_energy_from_ions_beyond_the_cell_eV": 0.3, "states": [{"charge": 1, "net_spin_μB": 5, "structure_in_HSE06": "One Cl lies 0.37 Å from a 3-fold site of O, with 2 Ga at 2.27 to 2.40 Å, 1 Fe at 2.40 Å and 5 O at 2.85 to 2.89 Å. One Fe lies on a 6-fold site of Ga, with 5 O at 1.93 to 2.13 Å and 1 Cl at 2.40 Å. Those two atoms are 2.40 Å apart.", "relaxation_energy_eV": {"HSE06": 0.92, "DD-r²SCAN": 0.98, "HISS": 1.01, "r²SCAN": 0.82}, "phonon_energy_meV": {"HSE06": 49, "DD-r²SCAN": 50, "HISS": 51, "r²SCAN": 46}, "Huang_Rhys_factor": {"HSE06": 16.0, "DD-r²SCAN": 17.0, "HISS": 18.0, "r²SCAN": 15.0}}, {"charge": 0, "net_spin_μB": 4, "structure_in_HSE06": "One Cl lies 0.38 Å from a 3-fold site of O, with 2 Ga at 2.24 to 2.38 Å, 1 Fe at 2.37 Å and 3 O at 2.84 to 2.87 Å. One Fe lies on a 6-fold site of Ga, with 5 O at 1.97 to 2.23 Å and 1 Cl at 2.37 Å. Those two atoms are 2.37 Å apart.", "relaxation_is_a_rough_one_from_an_extended_curve_in": "r²SCAN", "relaxation_energy_eV": {"HSE06": 0.92, "DD-r²SCAN": 0.98, "HISS": 1.01, "r²SCAN": 0.75}, "phonon_energy_meV": {"HSE06": 46, "DD-r²SCAN": 47, "HISS": 48, "r²SCAN": 44}, "Huang_Rhys_factor": {"HSE06": 17.0, "DD-r²SCAN": 18.0, "HISS": 19.0, "r²SCAN": 14.0}}], "electron_capture": {"reaction": "Cl_O–Fe_Ga(+1) + e⁻ → Cl_O–Fe_Ga(0)", "centre": "attractive", "energy_released_eV": {"HSE06": 1.2, "DD-r²SCAN": 1.75, "HISS": 2.08, "r²SCAN": 0.57}, "barrier_rests_on_an_extended_curve_in": "r²SCAN", "barrier_on_the_curves_eV": {"HSE06": 0.02, "r²SCAN": 0.01}, "Marcus's_barrier_eV": {"HSE06": 0.02, "DD-r²SCAN": 0.15, "HISS": 0.28, "r²SCAN": 0.01}, "emitted_light_eV": {"HSE06": 0.29, "DD-r²SCAN": 0.77, "HISS": 1.07}, "its_width_at_0_K_eV": {"DD-r²SCAN": 0.56, "HISS": 0.57}, "absorbed_light_that_frees_the_carrier_eV": {"HSE06": 2.12, "DD-r²SCAN": 2.73, "HISS": 3.08, "r²SCAN": 1.39}, "doubts_on_the_cross_section": "The coupling along the line is very weak, as it is where symmetry forbids it, so other vibrations, or a band just past the edge, may carry the capture. An attractive centre often captures much faster through its hydrogen-like states.", "direct_multiphonon_cross_section_at_300_K_cm²": {"HSE06": 1e-17, "DD-r²SCAN": 6.3e-19, "HISS": 4.3e-20, "r²SCAN": 1.1e-17}, "its_range_among_the_hybrids_in_decades": 2.4, "in_HSE06": {"coupling_eV_per_u½Å": 0.0009, "coupling_taken_at": "Cl_O–Fe_Ga(0)", "Sommerfeld_factor_at_300_K": 7.7, "coefficient_at_300_K_cm³_per_s": 2.4e-10, "cross_section_cm²": {"150 K": 2e-17, "450 K": 7.3e-18}, "its_activation_energy_near_300_K_eV": -0.02}}, "hole_capture": {"reaction": "Cl_O–Fe_Ga(0) + h⁺ → Cl_O–Fe_Ga(+1)", "centre": "neutral", "energy_released_eV": {"HSE06": 3.01, "DD-r²SCAN": 3.79, "HISS": 3.31, "r²SCAN": 2.45}, "Marcus's_barrier_eV": {"HSE06": 1.2, "DD-r²SCAN": 2.02, "HISS": 1.32, "r²SCAN": 0.88}, "emitted_light_eV": {"HSE06": 2.09, "DD-r²SCAN": 2.81, "HISS": 2.31, "r²SCAN": 1.63}, "its_width_at_0_K_eV": {"HSE06": 0.54, "DD-r²SCAN": 0.55, "HISS": 0.56, "r²SCAN": 0.51}, "absorbed_light_that_frees_the_carrier_eV": {"HSE06": 3.92, "DD-r²SCAN": 4.77, "HISS": 4.32}, "doubts_on_the_cross_section": "In HSE06 the capture releases over three times its relaxation energy, where one vibration gives far too little, and other routes usually take over.", "direct_multiphonon_cross_section_at_300_K_cm²": {"HSE06": "under 1e-24", "DD-r²SCAN": "under 1e-24", "HISS": "under 1e-24", "r²SCAN": 3.1e-22}, "in_HSE06": {"coupling_eV_per_u½Å": 0.014, "coupling_taken_at": "Cl_O–Fe_Ga(+1)", "Sommerfeld_factor_at_300_K": 1.0}}, "agreement_between_methods": {"the_level_lies": {"in the gap's upper half": "HSE06, DD-r²SCAN, HISS and r²SCAN"}, "the_lower_barrier_on_the_curves_is": {"the electron's": "HSE06, DD-r²SCAN, HISS and r²SCAN"}, "the_electron's_capture_is": {"inverted": "HSE06, DD-r²SCAN and HISS", "not inverted": "r²SCAN"}, "the_hole's_capture_is": {"inverted": "HSE06, DD-r²SCAN, HISS and r²SCAN"}, "range_of_λ_among_the_hybrids_as_percent_of_its_mean": 9}, "atoms_in_HSE06": {"orbital_that_takes_the_carrier": "By Löwdin's projections at x = 0.5 and one k-point, which can make like atoms differ, it has 93% on Fe1 (mostly d), and 0% on the half of the atoms that is furthest from the defect.", "bonds_and_near_distances_that_change_most_Å_from_+1_to_0": ["O2–Fe1 1.940 → 2.084", "O3–Fe1 1.948 → 2.066", "O5–Fe1 2.127 → 2.230", "Ga3–O2 2.134 → 2.039", "Ga2–O5 2.042 → 1.979", "O3–Ga3 1.950 → 1.893"], "columns": "atom | place at x = 0, in Å from the defect's middle | move to x = 1, in Å | moments at x = 0 and 1, in μB | Bader charges likewise", "nearest_atoms": ["Cl1 | 0.36 0.85 -0.77 | 0.02 0.04 0.00 | 0.07 0.05 | -0.64 -0.66", "Fe1 | -0.36 -0.85 0.77 | 0.00 0.05 -0.05 | 4.20 3.60 | 1.93 1.45", "O1 | -2.21 -0.68 0.25 | -0.06 0.00 -0.02 | 0.13 0.07 | -1.32 -1.35", "O2 | -0.46 -2.26 2.09 | 0.02 -0.10 0.01 | 0.14 0.05 | -1.33 -1.35", "O3 | 0.03 -2.24 -0.53 | 0.08 -0.09 -0.04 | 0.15 0.06 | -1.31 -1.34", "O4 | 1.61 -0.70 1.32 | 0.04 0.01 0.04 | 0.09 0.05 | -1.34 -1.35", "O5 | -0.46 0.88 2.00 | 0.01 0.10 0.05 | 0.08 0.04 | -1.34 -1.35", "Ga1 | -0.60 0.84 -2.83 | 0.01 -0.01 0.04 | 0.00 0.00 | 1.93 1.93", "Ga2 | -0.36 2.52 0.79 | -0.01 0.00 0.01 | 0.01 0.00 | 2.02 2.01", "Ga3 | -0.29 -3.79 0.61 | 0.00 0.04 0.01 | 0.01 0.00 | 2.05 2.05"]}, "curves_in_HSE06": {"columns": "x | Q in u½Å | the cell's energy in eV above its own minimum, of Cl_O–Fe_Ga(+1) | of Cl_O–Fe_Ga(0). Brackets mark a point that the curve leaves out, as one charge's electrons are changing their state there or before it, and a dash one that wasn't obtained.", "points": ["-1.85 | -2.82 | 2.617 | –", "-1.39 | -2.11 | 1.415 | –", "-0.93 | -1.42 | 0.614 | (2.205)", "-0.47 | -0.71 | 0.149 | 1.354", "0.00 | 0.00 | 0.000 | 0.618", "0.25 | 0.38 | 0.041 | 0.344", "0.50 | 0.76 | 0.160 | 0.151", "0.75 | 1.14 | 0.354 | 0.037", "1.00 | 1.52 | 0.619 | 0.000", "1.48 | 2.26 | 1.317 | 0.134", "2.02 | 3.09 | 2.371 | 0.590", "2.59 | 3.95 | 3.752 | 1.390", "3.20 | 4.88 | 5.514 | 2.589"]}, "host_crystal": {"primitive_cell_Å": ["0.0000 3.0398 0.0000", "-1.3888 0.0000 5.6410", "6.1283 -1.5199 0.0022"], "supercell_matrix": [[-2, -2, -1], [-4, 1, 0], [1, -1, -2]], "nearest_image_Å": 12.6, "means_over_directions_in_r²SCAN": {"optical_permittivity": 3.78, "static_permittivity": 11.0, "mean_longitudinal_optical_phonon_meV": 80}, "masses_of_one_band_and_valley_in_HSE06": {"electron": {"density_of_states": 0.27, "harmonic_mean": 0.27}, "hole": {"density_of_states": 3.7, "harmonic_mean": 3.6}}}, "run_times": ["HSE06 relaxation and search for lower electronic states in our DFT code, 3 runs (170 atoms): 39 to 57 s each on one H100.", "HSE06 in our DFT code: both charges' relaxations, the points of both curves, and the searches for lower electronic states (170 atoms): 336 s on one H100.", "HSE06 relaxation of the perfect supercell, and band edges in the primitive cell, in our DFT code (170 atoms): 19 s on one H200.", "HSE06 electron–phonon couplings with the band edges in our DFT code (170 atoms): 236 s on one H100.", "DD-r²SCAN in our DFT code: both charges' relaxations, the points of both curves, and the searches for lower electronic states (170 atoms): 460 s on one H100.", "DD-r²SCAN relaxation of the perfect supercell, and band edges in the primitive cell, in our DFT code (170 atoms): 17 s on one H200.", "HISS in our DFT code: both charges' relaxations, the points of both curves, and the searches for lower electronic states (170 atoms): 401 s on one H100.", "HISS relaxation of the perfect supercell, and band edges in the primitive cell, in our DFT code (170 atoms): 51 s on one H200.", "r²SCAN in our DFT code: both charges' relaxations, the points of both curves, and the searches for lower electronic states (170 atoms): 2,009 s on 32 vCPUs (AMD EPYC 9755).", "r²SCAN relaxation of the perfect supercell, and band edges in the primitive cell, in our DFT code (170 atoms): 20 s on 32 vCPUs (AMD EPYC)."]}